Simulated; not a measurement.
{"formula": "Bi2CuScS5", "space_group": "Cmc2_1", "property": "Seebeck coefficient against doping and temperature", "of": {"carriers": "electrons"}, "method": {"name": "Boltzmann equation at a constant relaxation time, on r²SCAN's bands with spin–orbit coupling", "program": "The DFT code and BoltzTraP2 26.3.1", "known_error": "In our tests on 18 doped crystals with gaps under 1 eV in r²SCAN, it missed 76 measured coefficients by 24 μV/K in the median, and nine in ten by under 100. Our checks add no k-points between the lines that a note describes, so a value can occasionally be off by several times what they show, above all where many bands cross near an edge, as in a supercell."}, "notes": ["Each mass is that of one parabolic band with as many electrons and the same conductivity or Seebeck coefficient. Those are of the electrons alone, and count the undoped crystal's own among them.", "The values without an axis are for grains of all orientations side by side.", "While one sign of carrier conducts, the coefficient depends on how the relaxation time changes with energy, and not on its length. The second set of values has scattering in proportion to the density of states, which in doped crystals missed measurements by more, nearly always falling short, and sometimes had the wrong sign.", "The highest power factor is sought among the dopings of 10¹⁷ to 10²¹ per cm³ that give the coefficient the carriers' own sign, and leave the Fermi level within 0.5 eV of the gap.", "Doping only moves the Fermi level in the static crystal's bands, which is crude at 10²¹ per cm³. Phonon drag and polarons are left out, and whether the crystal can be so doped or so heated isn't calculated.", "The remaining notes are on the crystal's structure and ground state.", "r²SCAN puts Cu's and Ag's filled d levels too high, so such a compound's gap is typically 0.6 to 1.1 eV too narrow, and can close.", "With spin–orbit coupling a gap in r²SCAN is usually too narrow, so it needn't be nearer the real one than the gap without."], "caution": "Some of these results are doubtful; see the notes after them.", "values": {"net_doping_per_cm3": [1e+18, 1e+19, 1e+20, 1e+21], "seebeck_coefficient_microvolt_per_K": {"300 K": [-476, -287, -149, -46], "600 K": [-608, -421, -237, -81], "900 K": [-244, -440, -285, -105]}, "seebeck_coefficient_with_scattering_by_density_of_states_microvolt_per_K": {"300 K": [-388, -192, -41, -12], "600 K": [-496, -303, -126, -32], "900 K": [-298, -357, -190, -51]}, "seebeck_coefficient_by_axis_microvolt_per_K": {"a": {"300 K": [-481, -290, -150, -50], "600 K": [-606, -425, -242, -87], "900 K": [-80, -418, -290, -111]}, "b": {"300 K": [-482, -294, -155, -48], "600 K": [-624, -428, -243, -81], "900 K": [-574, -477, -288, -104]}, "c": {"300 K": [-461, -272, -138, -35], "600 K": [-592, -402, -220, -68], "900 K": [-314, -434, -268, -93]}}, "conductivity_over_relaxation_time_1e18_per_ohm_m_s": {"300 K": [0.039, 0.39, 3.5, 23], "600 K": [0.031, 0.31, 2.9, 20], "900 K": [0.096, 0.26, 2.3, 17]}, "conductivity_over_relaxation_time_by_axis_1e18_per_ohm_m_s": {"a": {"300 K": [0.051, 0.51, 4.7, 32], "600 K": [0.042, 0.41, 3.9, 29], "900 K": [0.16, 0.37, 3.2, 25]}, "b": {"300 K": [0.035, 0.35, 3.4, 24], "600 K": [0.03, 0.29, 2.8, 21], "900 K": [0.069, 0.25, 2.3, 17]}, "c": {"300 K": [0.031, 0.3, 2.5, 13], "600 K": [0.022, 0.21, 1.9, 11], "900 K": [0.056, 0.16, 1.4, 9.5]}}, "undoped_seebeck_coefficient_microvolt_per_K": {"600 K": -195, "900 K": -148}, "undoped_seebeck_coefficient_with_scattering_by_density_of_states_microvolt_per_K": {"600 K": -405, "900 K": -242}, "undoped_seebeck_coefficient_by_axis_microvolt_per_K": {"a": {"600 K": 51, "900 K": 32}, "b": {"600 K": -812, "900 K": -585}, "c": {"600 K": -293, "900 K": -238}}, "undoped_conductivity_over_relaxation_time_1e18_per_ohm_m_s": {"600 K": 0.0045, "900 K": 0.089}, "undoped_conductivity_over_relaxation_time_by_axis_1e18_per_ohm_m_s": {"a": {"600 K": 0.008, "900 K": 0.16}, "b": {"600 K": 0.0027, "900 K": 0.056}, "c": {"600 K": 0.0028, "900 K": 0.051}}, "undoped_carriers_of_each_sign_per_cm3": {"600 K": 9.1e+16, "900 K": 2.4e+18}, "fermi_level_above_the_conduction_band_bottom_eV": {"300 K": [-0.07, -0.01, 0.08, 0.23], "600 K": [-0.22, -0.1, 0.03, 0.21], "900 K": [-0.32, -0.22, -0.04, 0.19]}, "conductivity_mass_in_electron_masses": {"300 K": [0.73, 0.73, 0.79, 1.2], "600 K": [0.91, 0.92, 0.98, 1.4], "900 K": [1.2, 1.2, 1.2, 1.6]}, "seebeck_mass_in_electron_masses": {"300 K": [0.87, 0.91, 1.3, 1.6], "600 K": [1.3, 1.3, 1.4, 1.4], "900 K": [1.4, 1.4, 1.4, 1.3]}, "highest_power_factor_over_relaxation_time_1e10_W_per_m_K2_s": {"300 K": 9.2, "600 K": 20, "900 K": 25}, "doping_at_that_power_factor_per_cm3": {"300 K": 3e+20, "600 K": 3e+20, "900 K": 4e+20}, "seebeck_coefficient_at_that_power_factor_microvolt_per_K": {"300 K": -107, "600 K": -157, "900 K": -179}, "gap_of_these_bands_eV": 0.75}, "structure": {"cell": {"a": 3.858, "b": 18.015, "c": 11.898}, "sites": [["Bi", "4a", 0, 0.092, 0], ["Bi", "4a", 0, 0.1474, 0.4049], ["Cu", "4a", 0, 0.4264, 0.1854], ["Sc", "4a", 0, 0.1989, 0.7363], ["S", "4a", 0, 0.0593, 0.7858], ["S", "4a", 0, 0.2911, 0.389], ["S", "4a", 0, 0.3099, 0.0961], ["S", "4a", 0, 0.3462, 0.7497], ["S", "4a", 0, 0.4934, 0.0234]], "relaxed_in": "r²SCAN", "starting_structure": "a calculated one from the Alexandria database"}, "ground_state": {"method": "r²SCAN", "program": "dft", "energy_above_hull_meV_per_atom": 21, "magnetic_order": "none"}, "notes_on_the_results": {"notes": ["The undoped crystal's own electrons and holes change the coefficient by 10 μV/K or more up to 10¹⁹ per cm³ at 900 K, and the second set's often at heavier doping and lower temperature too. Those values hang on the gap, and on giving electrons and holes the same relaxation time. r²SCAN usually makes a gap too narrow.", "The bands have a gap of 0.75 eV, against a gap of 1.07 eV without spin–orbit coupling.", "Within 0.3 eV of their bottom, the conduction bands have minima at Γ (one valley), at a point near k = (0.36, 0.99, 0.47) (2 valleys, 0.07 eV higher), at a point near k = (0.08, 1, 0) (2 valleys, in one spin–orbit branch, 0.12 eV higher) and at the zone-boundary point k = (0, 0, 0.5) (one valley, in one spin–orbit branch, 0.22 eV higher). Here k is in the reciprocal axes of the conventional cell. Valleys with a barrier of under 15 meV between them count as one. Where the coupling parts the spins, a valley that is named for a point may lie beside it. Where two bands cross, the interpolation can make the crossing look like a valley.", "The sums count the calculated bands' states within 1.2 eV of the band edges, with BoltzTraP2's limit on the Fermi function's argument (fd._FD_XMAX) set to 60. For the second set, our script finds the mean squared velocity at each energy in bins of 0.005 meV, on up to eight randomly shifted k-meshes.", "BoltzTraP2 interpolated the bands from 298 k-points that symmetry leaves distinct, and misses further points near the edges by about 2 meV. The crystal's lattice planes lie up to 11.9 Å apart, so each k-point near a band edge was put on a line of 12 across the zone, at right angles to those planes. As a check, the sums were repeated with lines of half as many, and with a Fourier series that is smoother from one line to the next, each time with other random shifts. That changes the given tables of Seebeck coefficients and conductivities by 5% or less, with a coefficient's size taken as at least 86 μV/K and at most 500.", "The undoped values hang on the gap, and the coefficient above all on the assumption that electrons and holes have the same relaxation time. At 600 K they hold only for a perfect crystal, since a real one's defects can outnumber so few carriers. At 300 K so few carriers cross the gap that they aren't given."]}, "run_times": {"this_property": ["r²SCAN+SOC single point with band energies, 3 runs (18 atoms, 24 k-points): from 22 s (bands at 28 k-points) to 64 s (bands at 100 k-points) on 16 vCPUs, summing to 2.3 min.", "r²SCAN+SOC single point with band energies (18 atoms, 24 k-points, bands at 178 k-points): 9.4 min on 16 vCPUs (Intel Xeon).", "BoltzTraP2, band interpolation and Boltzmann transport, 3 runs (18 atoms, 28 bands): from 14 s (298 irreducible k-points) to 29 s (175 irreducible k-points) on 4 vCPUs (AMD EPYC), summing to 66 s.", "BoltzTraP2, band interpolation and search for valleys (18 atoms, 28 bands, 126 irreducible k-points): 2 s on 4 vCPUs (AMD EPYC).", "Together these used 3.2 vCPU-hours."]}}